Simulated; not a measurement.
{"formula": "LaMn3Cr4O12", "space_group": "Im-3", "property": "surface energy and band edges", "of": {"face": "(3 1 0)", "terminations": ["3 O, with 2 O at 0.23 Å beneath it as cut", "O, with Mn2Cr2 at 0.65 Å beneath it as cut"]}, "method": {"name": "r²SCAN+U (U = 1.7 eV on Mn and 1 eV on Cr) on a slab", "program": "dft"}, "notes": ["The cut parts a slightly buckled plane of atoms, and a face that ends in the whole plane can have very different values.", "The cut breaks 9.2 Cr–O (1.98 Å), 8.1 La–O (2.64 Å) and 5.8 Mn–O (1.93 Å) bonds per nm², besides 8.1 Mn–O (2.78 Å) contacts, for the two new faces together.", "The slab's two sides differ, so its energy and stress are their means, and any pair of numbers is in the order of the terminations.", "With a U, the d or f electrons at a face may have several states, and no other was sought.", "The slab is bare and stoichiometric. A learned potential (PET-OMat) chose its cut.", "The remaining notes are on the crystal's structure and ground state.", "In our tests on oxides, the gap in r²SCAN with a U missed measured ones by 0.5 eV on average, and was about as often too wide as too narrow.", "r²SCAN+U can choose the wrong magnetic order, or give one to a crystal that really has none."], "caution": "Some of these results are doubtful; see the notes after them.", "structure": {"cell": {"a": 7.409}, "sites": [["La", "2a", 0, 0, 0], ["Mn", "6b", 0, 0.5, 0.5], ["Cr", "8c", 0.25, 0.25, 0.25], ["O", "24g", 0, 0.1772, 0.3098]], "relaxed_in": "r²SCAN+U (U = 1.7 eV on Mn and 1 eV on Cr)", "starting_structure": "a calculated one from the Materials Project", "slab": {"atoms": 320, "thickness_A": 18.7, "surface_cell": {"a": 7.41, "b": 23.43, "gamma": 90.0}}}, "values": {"mean_surface_energy_J_per_m2": null, "ionisation_energy_eV": null, "electron_affinity_eV": null}, "ground_state": {"method": "r²SCAN+U", "program": "dft", "energy_above_hull_meV_per_atom": 0, "magnetic_order": "antiferromagnetic"}, "notes_on_the_results": {"notes": ["As cut, the slab has an electric field inside, from a polar cut or from charge that passes between its sides, and it wasn't relaxed. Another termination of this face needn't have one. Such a field tilts a slab's levels, and makes its energy depend on its thickness. So its figures are unreliable, and none is given as a value."], "on_the_method": {"known_error": "None applies, since it gives no value."}}, "run_times": {"this_property": ["The learned potential PET-OMat, first guess at the structure, which DFT may not use (40 atoms): 10 s on 4 vCPUs (AMD EPYC).", "The learned potential PET-OMat, screening and relaxations of candidate slabs, 6 runs: from 12 s (at most 96 atoms) to 4.8 min (at most 200 atoms, 4 faces) on 16 vCPUs, summing to 16 min.", "r²SCAN+U single point, 14 runs (spin-polarised): from 26 s (40 atoms, 84 k-points) to 25 min (240 atoms, 4 k-points, cell with vacuum) on 16 vCPUs, summing to 90 min.", "r²SCAN+U single point, 4 runs (40 atoms, spin-polarised): from 47 s (36 k-points) to 75 s (33 k-points) on 4 vCPUs, summing to 3.7 min.", "r²SCAN+U single point, 6 runs (spin-polarised, cell with vacuum): from 21 min (320 atoms, 3 k-points) to 2.2 h (240 atoms, 30 k-points) on 32 vCPUs (Intel Xeon), summing to 7.8 h.", "r²SCAN+U relaxation in a fixed cell, 8 runs (spin-polarised): from 87 s (40 atoms, 30 k-points, 5 steps) to 14 min (120 atoms, 9 k-points, cell with vacuum, 6 steps) on 16 vCPUs, summing to 45 min.", "r²SCAN+U single point with band energies, 2 runs (120 atoms, spin-polarised, cell with vacuum): 12 min (16 k-points, bands at 20 k-points) and 24 min (12 k-points, bands at 17 k-points) on 16 vCPUs.", "r²SCAN+U single point with band energies (40 atoms, 3×3×3 k-mesh, bands at 1 k-point, spin-polarised): 24 s on 4 vCPUs (AMD EPYC).", "HSE06 single point with band energies (40 atoms, 3×3×3 k-mesh, bands at 1 k-point, spin-polarised): 67 s on 32 vCPUs (Intel Xeon).", "HSE06 single point, unfinished (80 atoms, 6 k-points, spin-polarised, cell with vacuum): 20 h on 32 vCPUs (Intel Xeon).", "HSE06 single point (80 atoms, 9 k-points, spin-polarised, cell with vacuum): 3.5 h on 32 vCPUs (Intel Xeon).", "Together these used 1053 vCPU-hours.", "These runs were for 6 cuts of its faces together."]}}